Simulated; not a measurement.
{"formula": "Hg4TeSe2S", "space_group": "I-42m", "property": "surface energy and work function", "of": {"face": "(1 0 1)", "terminations": ["half a plane of Se, with Hg at 0.60 Å beneath it as cut", "half a plane of Se, with Hg at 0.79 Å beneath it as cut"]}, "method": {"name": "r²SCAN+rVV10 on a slab", "program": "dft", "known_error": "In our r²SCAN tests, work functions were 0.2 eV too low on average and up to 0.7 (37 faces of 16 crystals), and five elements' mean surface energies within 21% of measurement; compounds' are untested."}, "notes": ["The surface stress is rough: in our test on one face of a metal, it went from 0.8 to 1.9 N/m with the mesh and the thickness.", "The cut leaves half of one plane on each side, and a face that ends in a whole plane can have very different values.", "The cut breaks 4.7 Hg–Se (2.67 Å), 2.3 Hg–S (2.56 Å) and 2.3 Hg–Te (2.80 Å) bonds per nm², for the two new faces together.", "The slab's two sides differ, so its energy and stress are their means, and any pair of numbers is in the order of the terminations.", "The slab is bare and stoichiometric. A learned potential (PET-OMat) chose its cut and starting positions, from which r²SCAN+rVV10 relaxed it, with its middle held. A reconstruction may have been missed, and no other thickness was tried.", "The values leave out spin–orbit coupling."], "caution": "Some of these results are doubtful; see the notes after them.", "structure": {"cell": {"a": 6.181, "c": 12.323}, "sites": [["Hg", "8i", 0.2331, 0.2331, 0.374], ["Te", "2a", 0, 0, 0], ["Se", "4d", 0, 0.5, 0.25], ["S", "2b", 0, 0, 0.5]], "relaxed_in": "r²SCAN+rVV10", "starting_structure": "a calculated one from the Alexandria database", "slab": {"atoms": 48, "thickness_A": 16.6, "surface_cell": {"a": 7.55, "b": 11.55, "gamma": 102.5}}}, "values": {"mean_surface_energy_J_per_m2": 0.36, "work_function_eV": null, "mean_tensile_surface_stress_averaged_over_directions_N_per_m": 0.2, "outer_atoms_move_out_from_slab_middle_A": [{"Se": 0.0}, {"Se": 0.1}]}, "ground_state": {"method": "r²SCAN+rVV10", "program": "dft", "energy_above_hull_meV_per_atom": 30, "magnetic_order": "none"}, "notes_on_the_results": {"notes": ["The crystal has next to no gap, but the slab has one of 0.63 eV, and its Fermi level is taken at the middle of that. So its levels are unreliable, and aren't given as values.", "Relaxing moves Hg atoms by up to 1.4 Å, so the values are of a face that has rearranged, and may no longer end as it was cut.", "The atoms of so soft a crystal can stay where the learned potential left them, with forces under the limit, so the outer atoms' moves are unsure.", "Another cut of this face gives 0.37 J/m².", "Another cut of this face, which the learned potential puts about as low or lower, wasn't calculated to the end or failed a check.", "The remaining notes are on the crystal's structure and ground state.", "The ground state's bands, in r²SCAN+rVV10, touch or overlap only slightly, and that functional can close a real gap."]}, "run_times": {"this_property": ["The learned potential PET-OMat, first guess at the structure, which DFT may not use (8 atoms): 8 s on 4 vCPUs (AMD EPYC).", "The learned potential PET-OMat, screening and relaxations of candidate slabs, 3 runs (at most 112 atoms): from 73 s (1 face) to 6.0 min (13 faces) on 16 vCPUs, summing to 9.8 min.", "r²SCAN+rVV10 relaxation in a fixed cell, 6 runs (cell with vacuum): from 64 s (24 atoms, 25 k-points, 7 steps) to 5.9 min (48 atoms, 18 k-points, 9 steps) on 16 vCPUs (AMD EPYC), summing to 20 min.", "r²SCAN+rVV10 single point, 10 runs: from 33 s (8 atoms, 891 k-points) to 3.7 min (48 atoms, 40 k-points, cell with vacuum) on 16 vCPUs (AMD EPYC), summing to 18 min.", "r²SCAN+rVV10 single point with band energies, 5 runs (cell with vacuum): from 91 s (24 atoms, 64 k-points, bands at 13 k-points) to 4.7 min (48 atoms, 36 k-points, bands at 14 k-points) on 16 vCPUs (AMD EPYC), summing to 15 min.", "Together these used 17 vCPU-hours.", "These runs were for 6 cuts of its faces together."]}}